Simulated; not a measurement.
{"formula": "La4Pt2Ag5", "space_group": "P2/m", "property": "relaxed structure and formation energy", "method": {"name": "r²SCAN", "program": "our DFT code", "known_error": "On alloys and other crystals with few anions or none in our tests, it missed measured formation enthalpies by 0.05 eV per atom and volumes by 1.5% on average. Its competing phases and elements may have used any of our builds. Put on one zero, their energies agreed within 0.13 meV per atom in nine of ten, but about one magnetic run in fifty ended in another state."}, "notes": ["The values with spin–orbit coupling rest on a further run, with no atom moved. All the others leave it out. In our tests on six compounds, our DFT code and VASP differed by 0.01 eV per atom on average in the coupling's effect on the formation energy.", "The hull is built from a list of measured and predicted phases of these elements, in the same method. Most of those were relaxed by a learned potential and then loosely by DFT, which in a few left the potential's cell as it was.", "In our tests the cohesive energies of 22 transition metals missed by 0.4 eV per atom on average, and a compound carries its elements' errors in proportion.", "The states at the Fermi level are averaged over about 0.1 eV.", "A label such as La1 counts that element's sites, in the structure's order.", "The formation energy is relative to double hcp La, fcc Pt and fcc Ag.", "Our list of phases has no other structure of this formula, so none was compared."], "structure": {"cell": {"a": 7.496, "b": 3.953, "c": 9.353, "beta": 94.88}, "sites": [["La", "2m", 0.2627, 0, 0.5648], ["La", "2m", 0.3069, 0, 0.1389], ["Pt", "2n", 0.4278, 0.5, 0.3526], ["Ag", "1b", 0, 0.5, 0], ["Ag", "2n", 0.0395, 0.5, 0.3126], ["Ag", "2n", 0.3154, 0.5, 0.8559]], "relaxed_in": "r²SCAN", "before_relaxation": {"source": "a guess, made by putting other elements into a known structure and scaling its cell", "space_group": "P2/m", "cell": {"a": 7.653, "b": 3.969, "c": 9.185, "beta": 91.88}, "sites": [["La", "2m", 0.26, 0, 0.5992], ["La", "2m", 0.284, 0, 0.1442], ["Pt", "2n", 0.4313, 0.5, 0.3583], ["Ag", "1b", 0, 0.5, 0], ["Ag", "2n", 0.0576, 0.5, 0.3467], ["Ag", "2n", 0.3471, 0.5, 0.8795]]}}, "values": {"formation_energy_eV_per_atom": -0.569, "energy_above_hull_meV_per_atom": 73, "cohesive_energy_eV_per_atom": 4.34, "band_gap_eV": 0.0, "states_at_fermi_level_per_eV_per_atom": 0.64, "unenhanced_sommerfeld_coefficient_mJ_per_K2_per_mol_of_atoms": 1.5, "density_g_per_cm3": 8.93, "volume_Å3_per_atom": 25.11, "magnetic_order": "none", "formation_energy_with_spin_orbit_eV_per_atom": -0.559, "band_gap_with_spin_orbit_eV": 0.0, "states_at_fermi_level_with_spin_orbit_per_eV_per_atom": 0.62, "dimensions_of_bonding": 3, "is_polar": false, "nearest_neighbours_Å": {"Ag–Ag": 2.82, "Pt–Ag": 2.85, "La–Pt": 2.9}, "neighbours": {"La1": "4 Pt (2 at 3.10 and 2 at 3.13 Å), 6 Ag (2 at 3.29, 2 at 3.36 and 2 at 3.41 Å) and 6 La at 3.85 to 4.07 Å", "La2": "2 Pt at 2.90 Å (86° apart), 8 Ag at 3.22 to 3.45 Å and 5 La at 3.95 to 4.07 Å", "Pt": "2 Ag at 2.85 and 2.90 Å, 1 Pt at 2.87 Å and 6 La (2 at 2.90, 2 at 3.10 and 2 at 3.13 Å)", "Ag1": "4 Ag (2 at 2.82 and 2 at 2.91 Å) and 4 La at 3.22 Å", "Ag2": "1 Pt at 2.90 Å, 3 Ag (1 at 2.91, 1 at 2.97 and 1 at 3.60 Å) and 6 La (2 at 3.29, 2 at 3.33 and 2 at 3.41 Å)", "Ag3": "2 Ag at 2.82 and 2.97 Å, 1 Pt at 2.85 Å and 6 La (2 at 3.31, 2 at 3.36 and 2 at 3.45 Å)"}, "lowest_mixture_of_other_formulas": [{"formula": "LaAg2", "space_group": "Imma", "share_of_atoms": 0.379, "formation_energy_eV_per_atom": -0.3, "structure_is_from": "the Materials Project"}, {"formula": "LaPt", "space_group": "Cmcm", "share_of_atoms": 0.364, "formation_energy_eV_per_atom": -1.273, "structure_is_from": "the Materials Project"}, {"formula": "La14Ag51", "space_group": "P-6", "share_of_atoms": 0.257, "formation_energy_eV_per_atom": -0.253, "structure_is_from": "the Materials Project"}], "energy_above_that_mixture_meV_per_atom": 73}, "notes_on_the_results": {"notes": ["DFT reaches this structure both by itself and after a learned potential has taken the relaxation's first steps. No distortion of lower symmetry was looked for, except any that an order of spins or orbitals brings, so the crystal may be unstable against one.", "No lower state came from starting with parallel or opposed spins."]}, "run_times": {"relaxation_and_ground_state": ["The learned potential PET-MAD, first guess at the structure, which DFT may not use (11 atoms): 14 s on 4 vCPUs (Intel Xeon).", "Our DFT code, r²SCAN single point, 5 runs (11 atoms): from 17 s (36 k-points, spin-polarised) to 33 s (120 k-points, light settings) on 4 vCPUs, summing to 2.2 min.", "Our DFT code, r²SCAN single point, 9 runs: from 6 s (11 atoms, 120 k-points, spin-polarised, light settings) to 26 s (22 atoms, 60 k-points, spin-polarised, light settings) on 16 vCPUs (AMD EPYC), summing to 2.0 min.", "Our DFT code, r²SCAN relaxation, 2 runs (11 atoms): 13 s (60 k-points, 7 steps) and 15 s (140 k-points, 5 steps) on 16 vCPUs (AMD EPYC).", "Our DFT code, r²SCAN single point with band energies (11 atoms, 168 k-points, bands at 251 k-points): 17 s on 16 vCPUs (AMD EPYC).", "Our DFT code, r²SCAN single point with density of states (11 atoms, 72 k-points, 576-point k-mesh for the density of states): 12 s on 16 vCPUs (AMD EPYC).", "Our DFT code, r²SCAN+SOC single point with density of states (11 atoms, 72 k-points, 576-point k-mesh for the density of states): 56 s on 16 vCPUs (AMD EPYC).", "Together these used 73 vCPU-minutes."]}}